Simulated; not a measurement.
{"formula": "Nb2SnC", "space_group": "P6_3/mmc", "property": "relaxed structure and ground state", "method": {"name": "r²SCAN+D4", "program": "dft", "in_general": "The crystal is relaxed with density functional theory in a plane-wave PAW code, using r²SCAN+D4, with spin. That is r²SCAN, a meta-GGA functional, with the D4 correction for dispersion forces. DFT starts from a learned potential's guess (PET-MAD or PET-OMat) where that lies near the starting structure, and from the starting structure too where the guess goes far. A few collinear magnetic orders are tried wherever a moment survives, and the relaxation keeps the starting symmetry unless such an order lowers it. All this is at 0 K, for perfectly ordered crystals, without zero-point energy, spin–orbit coupling or a Hubbard U. D4 adds an attraction between pairs of atoms, whose strength goes by their elements, their numbers of neighbours and their estimated charges, and a term for triples. For many elements the pairs' strength can change abruptly with the number of neighbours, which put steps of up to 40 meV per atom in the energies of their measured crystals as we scaled the cells. Such steps turned up with Be, Na, Mg, K, Ca, Cr, Mn, Fe, Co, Ni, Rb, Sr, Tc, Ru, Pd, In, Sn, Cs, Ba, Eu, Re, Os, Tl and Pb, though seldom with some of them. Smaller ones, of up to about 7 meV per atom, also turned up with some of the other elements, most often Mo and W.", "caveats": ["Grey tin, the reference for Sn, really lies about 0.02 eV per atom below white tin, the metal (Mehl et al., arXiv:2010.07168), and r²SCAN makes that 0.13. So a metal's formation energy can be about 0.1 eV too high for each Sn atom, as our fit to measured intermetallics also finds, with a wide scatter. That changes its energy above competing phases only as far as elemental Sn is one of those competing phases."]}, "notes": ["Grey tin, the reference for Sn, really lies about 0.02 eV per atom below white tin, the metal (Mehl et al., arXiv:2010.07168), and r²SCAN makes that 0.13. So a metal's formation energy can be about 0.1 eV too high for each Sn atom, as our fit to measured intermetallics also finds, with a wide scatter. That changes its energy above competing phases only as far as elemental Sn is one of those competing phases.", "The dispersion term of r²SCAN+D4 can change abruptly with an atom's number of neighbours. As we scaled measured crystals' cells, this put steps of up to 7 meV per atom in the energies of some with Sn. We didn't check this crystal or its elements' references for such a step. One could make its cell and energy wrong."], "values": {"volume_Å3_per_atom": 15.8, "density_g_per_cm3": 8.32, "formation_energy_eV_per_atom": -0.513, "band_gap_eV": 0.0, "magnetic_order": "none"}, "structure": {"cell": {"a": 3.256, "c": 13.762}, "sites": [["Nb", "4f", "1/3", "2/3", 0.5827], ["Sn", "2c", "1/3", "2/3", 0.25], ["C", "2a", 0, 0, 0]], "relaxed_in": "r²SCAN+D4", "starting_structure": "a calculated one from the Materials Project", "before_relaxation": {"space_group": "P6_3/mmc", "cell": {"a": 3.283, "c": 13.769}, "sites": [["Nb", "4f", "1/3", "2/3", 0.5833], ["Sn", "2c", "1/3", "2/3", 0.25], ["C", "2a", 0, 0, 0]]}}, "notes_on_the_results": {"notes": ["Relaxed Nb₂SnC: space group P6_3/mmc, 8 atoms in the primitive cell, 15.80 Å³ per atom, 8.32 g/cm³", "Neighbours: Nb has 3 C at 2.20 Å, 9 Nb (3 at 2.95 and 6 at 3.26 Å) and 3 Sn at 2.97 Å. Sn has 6 Nb at 2.97 Å and 6 Sn at 3.26 Å [anticuboctahedron]. C has 6 Nb at 2.20 Å [CNb₆ octahedron, angles 84 to 96°].", "Formation energy: −0.513 eV per atom, from bcc Nb (space group Im-3m), grey Sn (space group Fd-3m) and graphite (space group P6_3/mmc).", "Magnetism: no moments. No lower state came from starting with parallel spins.", "Band gap (r²SCAN+D4): none, so it is a metal. The density of states at the Fermi level, averaged over about 0.1 eV, is 0.40 per eV per atom."]}, "run_times": {"this_calculation": ["r²SCAN+D4 single point, 5 runs (8 atoms): from 4 s (363 k-points, light settings) to 7 s (900 k-points) on 4 vCPUs (AMD EPYC), summing to 27 s.", "r²SCAN+D4 relaxation (8 atoms, 432 k-points, 5 steps): 9 s on 4 vCPUs (AMD EPYC).", "r²SCAN+D4 relaxation (8 atoms, 900 k-points, 4 steps): 8 s on 16 vCPUs (AMD EPYC).", "r²SCAN+D4 single point with band energies (8 atoms, 432 k-points, bands at 150 k-points): 9 s on 4 vCPUs (AMD EPYC).", "Together these used 5.1 vCPU-minutes."]}}